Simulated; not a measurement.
{"formula": "LiBa4U3O12", "space_group": "Im-3m", "property": "magnetic ground state among collinear orders", "method": {"name": "r²SCAN+U (U = 1 eV on uranium)", "program": "dft", "known_error": "On oxides and halides of Ce and uranium we have tested it on only two measured magnets, which are too few to give its error."}, "notes": ["The moments are spins alone, and a site's is that within a sphere whose radius is about 0.4 of its atom's shortest bond.", "A label such as O2 counts that element's sites, in the structure's order.", "The values with spin–orbit coupling rest on a further run, with no atom moved and the spins started along c. All the others leave it out. A small change in an actinide's spin doesn't show that the coupling matters little.", "The moments on uranium are the spins alone, without the orbital moment, which opposes the spin and is usually as large or larger. The real moments on uranium, and their order, may be quite different, or they may vanish.", "In our tests on UO₂, CeO₂ and CeF₃, the gap in r²SCAN+U was about 1 to 3 eV too narrow (against the measured gaps in Chen and Kaltsoyannis, J. Phys. Chem. C 126, 11426, 2022; Lukens et al., Chemical Science, 2023; and Itoh et al., Journal of Luminescence, 2009).", "With spin–orbit coupling a gap in r²SCAN+U is usually too narrow, so it needn't be nearer the real one than the gap without."], "caution": "Some of these results are doubtful; see the notes after them.", "values": {"magnetic_order": "antiferromagnetic", "kind_of_order_is_decided_in_this_method": true, "net_moment_μB_per_formula_unit": 0.0, "site_moments_μB": {"U": [0.85, -0.85], "O2": [0.04, -0.04]}, "with_spin_orbit": {"sizes_of_spin_moments_μB": {"U": 0.79}}, "without_it_on_the_same_k_points": {"sizes_of_spin_moments_μB": {"U": 0.85}}, "list_of_orders": [{"order": "the ground state's order (spins opposed in all of the U–U pairs at 4.36 Å)", "energy_meV_per_magnetic_atom": -5.8}, {"order": "spins opposed in 2/3 of the U–U pairs at 4.36 Å", "energy_meV_per_magnetic_atom": -3.9}, {"order": "spins opposed in 1/3 of the U–U pairs at 4.36 Å", "energy_meV_per_magnetic_atom": -2.2}, {"order": "parallel spins", "energy_meV_per_magnetic_atom": 0}]}, "structure": {"cell": {"a": 8.721}, "sites": [["Li", "2a", 0, 0, 0], ["Ba", "8c", 0.25, 0.25, 0.25], ["U", "6b", 0, 0.5, 0.5], ["O", "12d", 0.25, 0, 0.5], ["O", "12e", 0.2665, 0, 0]], "relaxed_in": "r²SCAN+U (U = 1 eV on uranium)", "starting_structure": "a calculated one from the Alexandria database"}, "ground_state": {"method": "r²SCAN+U", "program": "dft", "energy_above_hull_meV_per_atom": 8}, "notes_on_the_results": {"notes": ["By their coarse meshes of k-points, the list's energies can be several meV off.", "The crystal lies 8 meV per atom above another structure of this formula, one built by analogy with a form of LiBa₄Ta₃O₁₂, in space group P6_3mc.", "One compound that might be among its lowest competing phases, Ba₁₇U₁₁O₄₂ (from the Materials Project, space group P-1, with 70 atoms in its primitive cell), went uncalculated, so the energy above the hull may be too low.", "Spins are opposed in all of the U–U pairs at 4.36 Å and in none at 6.17 Å. The spins form alternating (111) layers, 2.5 Å apart. The pairs that O bridges at over 140° are U–O–U at 4.36 Å (180°), all opposed.", "This is the lowest state found from five collinear starts. The list's distances and energies, per U, are from rougher runs with fewer k-points, on the structure relaxed from parallel spins. With the full k-points, and relaxed only where that promised a gain, this state lies 5.8 meV per U below parallel spins. Relaxing this order promised next to no gain, so its structure is the one to which the parallel start relaxed. The list leaves out the state without moments, which lies at +832.", "The electrons with a U may settle in several states, and this is the lowest that a search found in this cell.", "The ground state's band edges weren't searched for again with spin–orbit coupling, so its gap with that may be too wide."]}}